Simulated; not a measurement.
{"formula": "Y2PdPt4Ga3", "space_group": "P-4m2", "property": "electric field gradients and quadrupole couplings", "method": {"name": "r²SCAN", "program": "our DFT code", "known_error": "These runs use's own PAW data, which differ from the ground state's."}, "notes": ["The gradients are for atoms at rest. Vzz is the tensor's principal value of largest size. A coupling is the size of eQVzz/h, for the isotope's tabulated quadrupole moment Q (Stone, IAEA, INDC(NDS)-0833, 2021). A site's number counts its element's sites in the structure's order.", "Spin–orbit coupling is left out, which can move the gradients at and beside Pt. In our tests it moved some heavy elements' by next to nothing, and Bi's in Bi₂Se₃ by over half."], "caution": "Some of these results are doubtful; see the notes after them.", "structure": {"cell": {"a": 4.006, "c": 11.41}, "sites": [["Y", "2g", 0, 0.5, 0.2447], ["Pd", "1a", 0, 0, 0], ["Pt", "1c", 0.5, 0.5, 0.5], ["Pt", "1d", 0, 0, 0.5], ["Pt", "2g", 0, 0.5, 0.8437], ["Ga", "1b", 0.5, 0.5, 0], ["Ga", "2g", 0, 0.5, 0.6309]], "relaxed_in": "r²SCAN", "starting_structure": "a calculated one from the Alexandria database"}, "values": {"sites": {"Y": {"Vzz_1e21_V_per_m2": 5.4, "asymmetry": 0.21}, "Pd": {"Vzz_1e21_V_per_m2": -3.61, "asymmetry": 0.0, "isotope": "105Pd", "quadrupole_coupling_size_MHz": 57.5, "highest_NQR_line_MHz": 17.3}, "Pt1": {"Vzz_1e21_V_per_m2": 7.62, "asymmetry": 0.0, "Vzz_axis": "along c"}, "Pt2": {"Vzz_1e21_V_per_m2": 8.06, "asymmetry": 0.0, "Vzz_axis": "along c"}, "Pt3": {"Vzz_1e21_V_per_m2": -18.1, "asymmetry": 0.06, "Vzz_axis": "along c (towards a neighbouring Ga)"}, "Ga1": {"Vzz_1e21_V_per_m2": -2.69, "asymmetry": 0.0, "isotope": "69Ga", "quadrupole_coupling_size_MHz": 11.1, "highest_NQR_line_MHz": 5.57}, "Ga2": {"Vzz_1e21_V_per_m2": -6.31, "asymmetry": 0.0, "isotope": "69Ga", "quadrupole_coupling_size_MHz": 26.1, "highest_NQR_line_MHz": 13.1}}}, "ground_state": {"method": "r²SCAN", "program": "our DFT code", "energy_above_hull_meV_per_atom": 71, "magnetic_order": "none"}, "notes_on_the_results": {"notes": ["By Löwdin's projections in our DFT code, Pt1's d orbitals hold 8.98 electrons, and dxy + dx²−y² − (dxz + dyz)/2 − dz² is −0.05, with z along the axis of Vzz; Pt2's d orbitals hold 8.98 electrons, and dxy + dx²−y² − (dxz + dyz)/2 − dz² is −0.05, with z along the axis of Vzz; Pt3's d orbitals hold 9.04 electrons, and dxy + dx²−y² − (dxz + dyz)/2 − dz² is +0.06, with z along the axis of Vzz. These counts move charge from anions to cations, so they compare only between sites with like neighbours, and to about 0.03 electron. A positive imbalance makes Vzz more positive, but uneven p orbitals, which aren't counted, often outweigh it.", "The gradient at Pd, Pt1, Pt2 and Pt3 is what is left of large parts that cancel. In our repeats of gradients over 0.3 × 10²¹ V/m² that passed our other checks, our DFT code's and VASP's sizes differed by over a quarter at 3 of 36 sites of Pd.", "At Y, Pd, Ga1 and Ga2, a coarser mesh of k-points may change the gradient by up to a quarter, or by 0.04 × 10²¹ V/m² where it is small.", "We haven't compared a gradient at Pt1, Pt2 and Pt3 with measurement, so the known error doesn't cover it."]}, "run_times": {"this_property": ["Our DFT code, r²SCAN single point with electric field gradients (10 atoms, 2,000 k-points): 3.7 min on 4 vCPUs (Intel Xeon).", "Our DFT code, r²SCAN single point with electric field gradients on a coarser k-mesh as a check (10 atoms, 968 k-points): 60 s on 4 vCPUs (Intel Xeon).", "Our DFT code, r²SCAN single point (10 atoms, 432 k-points): 76 s on 4 vCPUs (Intel Xeon).", "Together these used 24 vCPU-minutes."]}}